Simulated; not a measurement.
{"reaction": "Mo(OMe)5 → Mo(OMe)4 + OMe", "what": "Loss of OMe from pentamethoxomolybdenum as a radical, in the gas", "ligands": {"OMe": "methoxo"}, "about": "Each species is calculated as one uncharged molecule in vacuum, in its lowest form found, whatever its form in a real solid, liquid or vapour. Molecules are chosen to fill series, and some have never been made.", "series": ["Loss of OMe from M(OMe)5 as a radical, in the gas", "Loss of X from MoX5 as a radical, in the gas", "Loss of OMe from Mo(OMe)ₙ as a radical, in the gas"], "method": {"program": "The DFT code, in Gaussian basis sets, with all electrons and scalar relativity (X2C).", "structures": "Shapes, conformers and spins were searched with the learned potential OrbMol-v2. The lowest few of each spin were then relaxed in PBE0-D3(BJ), which also gave the harmonic vibrations. That used x2c-TZVPPall on C and H, and the energies' basis on other atoms.", "energies": "Single points on those structures, each with a search for lower electronic states, in x2c-TZVPPall (quadruple zeta from K on) with added diffuse functions, and with no counterpoise correction. Open shells are unrestricted, and so is a singlet where that lowers it. Each species has the spin that is lowest in ωB97M-V, which is the main method. ωB97M(2) is a double hybrid. Its second-order term can fail badly for a partly filled d shell, above all in the first row.", "CCSD(T)": "On restricted Hartree–Fock orbitals, in x2c-TZVPPall, plus MP2's change on going to x2c-QZVPPall with added diffuse functions. Hf to Hg instead have cc-pwCVTZ-PP and cc-pwCVQZ-PP, with core potentials. The valence is correlated, with any shells just under it, and the rest is frozen. It isn't extrapolated to a complete basis.", "thermal_terms": "An ideal gas at 1 bar, of rigid rotors with PBE0-D3(BJ)'s unscaled harmonic vibrations. The entropy of modes under about 100 cm⁻¹ is damped by Grimme's formula. Only one conformer counts, so entropies and free energies of floppy molecules are rough. All the methods share these terms, and the spin–orbit shift.", "charges_and_bond_orders": "Intrinsic charges and spin populations come from the DFT code's own form of intrinsic atomic orbitals, and bond orders are Wiberg–Mayer indices in similar orbitals.", "spin_orbit_coupling": "Its shift is that of self-consistent two-component PBE0, in a triple-zeta basis with spin–orbit core potentials on heavy atoms. A light degenerate radical has its first-order lowering instead, and a free F, Cl or Br atom has its hydride's shift plus that lowering (an atom's from the DFT code's built-in PBE atom)."}, "check_against_measurements": "This reaction counts as unchecked, as the check had too few cases like it. On 30 measured transition metals' bond enthalpies (nearly all to F, Cl or methyl, and none of them to Zr or Hf), ωB97M-V is off by a mean of 18 kJ/mol (4.8%), and passes the marks that were set beforehand.", "check_of_the_search": "Of 139 random reactions that were searched again, with 2.5 times the effort and other random starts, 0 of 263 species and 2 of 32 saddles came out over 4 kJ/mol lower. The largest fall in a barrier was 41 kJ/mol (13%). The reaction enthalpies moved by a mean of 0.1 kJ/mol (0.04%). That leaves out 1 whose repeat hadn't ended.", "doubts": ["Some of these results are doubtful; see the notes after them."], "products_less_reactants": {"enthalpy_at_298_K_kJ_per_mol": {"ωB97M-V": 288.3, "PBE0-D3(BJ)": 297.8, "r²SCAN-D4": 314.4, "ωB97M(2)": 305.0, "CCSD(T)": 310.7}, "agreement": "The 5 values agree on its sign. They span 26 kJ/mol, or 9% of ωB97M-V's.", "its_parts_kJ_per_mol": {"ωB97M-V electronic energy": 302.0, "spin–orbit shift": -1.0, "PBE0-D3(BJ) zero-point energy": -15.8, "heating to 298 K": 3.1}, "PBE0-D3(BJ)_entropy_at_298_K_J_per_mol_K": 162, "ωB97M-V_Gibbs_energy_at_1_bar_kJ_per_mol": {"298 K": 240, "500 K": 208, "700 K": 178}, "D3(BJ)_dispersion's_part_of_PBE0's_value_kJ_per_mol": 14.6}, "the_broken_bond_in_PBE0-D3(BJ)": {"ligand": "OMe", "distances_Å": {"Mo–O": 1.929}, "bond_order": 0.79, "relaxed_force_constant_N_per_m": 302, "ligand's_intrinsic_charge_e": -0.4, "ligand's_Bader_charge_e": -0.55, "electronic_energy_to_part_the_unrelaxed_fragments_kJ_per_mol": 379, "their_relaxation_afterwards_kJ_per_mol": {"the rest": -63, "the ligand": -5}}, "ceilings_on_the_rate": {"method": "A rough ceiling, as no path was searched: the equilibrium constant, times the rate at which the two products would rejoin if every collision of hard spheres 5 Å across did so, and at most kT/h. A barrier to rejoining, a change of spin or the need to line up makes the real rate lower, perhaps by powers of ten. It's the forward rate alone, in the high-pressure limit, so a small molecule at a reactor's pressure can be far slower, and a surface far faster. The rates aren't checked against measurements, and an error of 10 kJ/mol changes one 8-fold at 300 °C. The methods share their entropies, whose error can be tenfold too, and isn't in the spread.", "200 °C": {"log10_of_the_rate_per_s": {"ωB97M-V": -13.6, "PBE0-D3(BJ)": -14.6, "r²SCAN-D4": -16.4, "ωB97M(2)": -15.4, "CCSD(T)": -16.0}, "spread_across_methods_in_powers_of_ten": 2.9, "in_ωB97M-V": {"set_by": "the products' parting", "ΔH_kJ_per_mol": 287, "log10_of_the_prefactor_of_exp(−ΔH/RT)_per_s": 18.1}}, "300 °C": {"log10_of_the_rate_per_s": {"ωB97M-V": -8.1, "PBE0-D3(BJ)": -9.0, "r²SCAN-D4": -10.5, "ωB97M(2)": -9.6, "CCSD(T)": -10.1}, "spread_across_methods_in_powers_of_ten": 2.4, "in_ωB97M-V": {"set_by": "the products' parting", "ΔH_kJ_per_mol": 286, "log10_of_the_prefactor_of_exp(−ΔH/RT)_per_s": 17.9}}, "400 °C": {"log10_of_the_rate_per_s": {"ωB97M-V": -4.3, "PBE0-D3(BJ)": -5.0, "r²SCAN-D4": -6.3, "ωB97M(2)": -5.6, "CCSD(T)": -6.0}, "spread_across_methods_in_powers_of_ten": 2.0, "in_ωB97M-V": {"set_by": "the products' parting", "ΔH_kJ_per_mol": 285, "log10_of_the_prefactor_of_exp(−ΔH/RT)_per_s": 17.8}}}, "species": [{"species": "Mo(OMe)5", "name": "pentamethoxomolybdenum", "formula": "C5H15MoO5", "spin": "doublet", "⟨S²⟩_in_ωB97M-V": 0.754, "starts_relaxed": {"by the learned potential": 40, "by DFT, until clearly higher": 1}, "in_PBE0-D3(BJ)": {"bonds_to_the_centre": [{"ligand": "OMe", "count": 2, "distances_Å": {"Mo–O": 1.873}, "bond_order": 0.9, "relaxed_force_constant_N_per_m": 336, "ligand's_intrinsic_charge_e": -0.34}, {"ligand": "OMe", "count": 1, "distances_Å": {"Mo–O": 1.914}, "bond_order": 0.82, "relaxed_force_constant_N_per_m": 327, "ligand's_intrinsic_charge_e": -0.37}, {"ligand": "OMe", "count": 1, "distances_Å": {"Mo–O": 1.85}, "bond_order": 0.93, "relaxed_force_constant_N_per_m": 362, "ligand's_intrinsic_charge_e": -0.31}, {"ligand": "OMe", "count": 1, "distances_Å": {"Mo–O": 1.929}, "bond_order": 0.79, "relaxed_force_constant_N_per_m": 302, "ligand's_intrinsic_charge_e": -0.4}], "angles_degrees": {"O–Mo–O": [87, 88, 89, 90, 92, 94, 119, 121, 174]}, "centre's_charge_e": {"intrinsic": 1.76, "Bader": 2.6}, "centre's_intrinsic_spin_population": 0.91, "dipole_moment_D": 1.13, "highest_filled_level_eV": -5.62, "orbital_gap_eV": 3.47, "zero_point_energy_kJ_per_mol": 550.5, "entropy_at_298_K_J_per_mol_K": 570, "strongest_harmonic_infrared_bands_[cm⁻¹,km/mol]": [[576, 254], [1094, 335], [1106, 630], [2998, 188], [3027, 250]], "atoms_Å": "Mo 0.000 0.000 0.000; C 2.236 0.448 1.942; O 1.221 0.914 1.088; H 2.322 -0.639 1.897; H 3.185 0.901 1.644; H 2.010 0.754 2.967; C -2.848 0.085 0.888; O -1.624 -0.594 0.732; H -3.641 -0.508 0.425; H -3.067 0.188 1.954; H -2.819 1.075 0.429; C -0.178 2.912 -0.627; O -0.810 1.689 -0.393; H 0.228 2.944 -1.645; H -0.896 3.729 -0.516; H 0.649 3.064 0.077; C 1.173 -1.349 -2.393; O 0.375 -0.372 -1.773; H 0.560 -1.915 -3.098; H 1.982 -0.860 -2.941; H 1.598 -2.027 -1.648; C 0.186 -2.880 0.952; O 0.773 -1.663 0.599; H 0.201 -3.573 0.102; H 0.748 -3.340 1.771; H -0.855 -2.743 1.263"}}, {"species": "Mo(OMe)4", "name": "tetramethoxomolybdenum", "formula": "C4H12MoO4", "spin": "singlet", "spins_tried": ["singlet", "triplet"], "electronic_energies_of_other_low_spins_over_this_one_kJ_per_mol": {"triplet": {"ωB97M-V": 3.0, "PBE0-D3(BJ)": -7.9, "r²SCAN-D4": -2.9, "ωB97M(2)": 14.1}}, "starts_relaxed": {"by the learned potential": 74, "by DFT, until clearly higher": 4}, "in_PBE0-D3(BJ)": {"bonds_to_the_centre": [{"ligand": "OMe", "count": 4, "distances_Å": {"Mo–O": 1.856}, "bond_order": 0.97, "relaxed_force_constant_N_per_m": 379, "ligand's_intrinsic_charge_e": -0.32}], "angles_degrees": {"O–Mo–O": [95, 96, 143]}, "centre's_charge_e": {"intrinsic": 1.28, "Bader": 2.12}, "dipole_moment_D": 0.01, "highest_filled_level_eV": -4.92, "orbital_gap_eV": 3.75, "zero_point_energy_kJ_per_mol": 439.2, "entropy_at_298_K_J_per_mol_K": 499, "strongest_harmonic_infrared_bands_[cm⁻¹,km/mol]": [[595, 244], [622, 205], [1139, 1126], [3009, 327], [3080, 120]], "atoms_Å": "Mo 0.000 0.000 0.000; C -1.637 1.311 2.143; O -0.571 1.256 1.242; H -2.593 1.341 1.608; H -1.634 0.442 2.807; H -1.545 2.216 2.750; C 2.928 0.264 -0.595; O 1.818 0.275 0.254; H 3.061 -0.727 -1.044; H 2.814 1.000 -1.397; H 3.822 0.512 -0.017; C -1.720 1.339 -2.061; O -1.391 0.294 -1.194; H -2.612 1.063 -2.631; H -1.930 2.255 -1.499; H -0.904 1.537 -2.763; C 0.435 -2.922 0.518; O 0.145 -1.826 -0.299; H 0.382 -3.836 -0.078; H 1.443 -2.833 0.939; H -0.283 -2.998 1.340"}}, {"species": "OMe", "name": "methoxyl radical", "formula": "CH3O", "smiles": "C[O]", "spin": "doublet", "⟨S²⟩_in_ωB97M-V": 0.754}], "notes_on_the_results": {"doubts": ["The methods disagree on the spin of Mo(OMe)4: the triplet is lower in PBE0-D3(BJ) and r²SCAN-D4. Every value is for the singlet."]}, "run_times": ["search over shapes, conformers and spins, with the learned potential OrbMol-v2, 3 runs (5 to 26 atoms): 16 to 344 s each on 4 vCPUs (AMD EPYC).", "PBE0-D3(BJ) relaxations and vibrations, in the DFT code (26 atoms): 505 s on 16 vCPUs (AMD EPYC).", "single points in four functionals, with PBE0's charges and bond orders, in the DFT code (26 atoms): 238 s on 16 vCPUs (AMD EPYC).", "PBE0-D3(BJ) relaxations and vibrations, in the DFT code (21 atoms): 1,173 s on 8 vCPUs (AMD EPYC).", "single points in four functionals, with PBE0's charges and bond orders, in the DFT code, 2 runs (21 atoms): 220 to 509 s each on 8 vCPUs (AMD EPYC).", "PBE0-D3(BJ) relaxations and vibrations, in the DFT code (5 atoms): 26 s on 4 vCPUs (AMD EPYC).", "single points in four functionals, with PBE0's charges and bond orders, in the DFT code (5 atoms): 17 s on 4 vCPUs (AMD EPYC).", "PBE0 single points without and with spin–orbit coupling, in the DFT code, 2 runs (21 to 26 atoms): 36 to 192 s each on 8 vCPUs (AMD EPYC).", "CCSD(T) in a triple-zeta basis, and MP2 in a quadruple-zeta one, in the DFT code (26 atoms): 135 s on one H200.", "CCSD(T) in a triple-zeta basis, and MP2 in a quadruple-zeta one, in the DFT code (21 atoms): 495 s on 32 vCPUs (AMD EPYC).", "PBE0 single points without and with spin–orbit coupling, in the DFT code (5 atoms): 7 s on 4 vCPUs (AMD EPYC).", "CCSD(T) in a triple-zeta basis, and MP2 in a quadruple-zeta one, in the DFT code (5 atoms): 16 s on 4 vCPUs (AMD EPYC).", "PBE0-D3(BJ) single points of the two unrelaxed fragments, in the DFT code (21 atoms): 74 s on 8 vCPUs (AMD EPYC)."]}